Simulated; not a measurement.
{"title": "Selective deposition: binding and first reactions of Si(nPr)(OMe)₃ [trimethoxy(propyl)silane] on amorphous SiO₂ with 4.1 OH per nm²", "notation": "A star marks what is bound to the surface. nPr is propyl and OMe is methoxo.", "series": [{"series": "Selective deposition: Si(nPr)(OMe)₃ [trimethoxy(propyl)silane] on each surface", "what_changes": "the surface"}, {"series": "Selective deposition: each inhibitor on amorphous SiO₂ with 4.1 OH per nm²", "what_changes": "the inhibitor"}], "method": {"slab": "The slab was cut from a glass that the learned potential PET-MAD-S 1.6 quenched from the melt, and that r²SCAN+rVV10 relaxed to zero stress. Its lower part is held, and the cut bonds there are capped with H or OH. That potential chose which silanols to condense, and annealed the top, and r²SCAN+rVV10 then chose among several forms. For this record DFT relaxed all but the 34 held atoms of the slab's 101 (Si₂₉H₁₂O₆₀), in a periodic cell of 12.05 by 12.04 Å at 91° (1.45 nm²) that is 32.5 Å high.", "dft": "Plane-wave PAW DFT, with a cutoff of 540 eV (around which the plane waves fade out), the Γ point alone, Gaussian smearing of 0.01 eV and a dipole correction. Each gas is one molecule in a box, at the same cutoff. Structures were converged on r²SCAN+rVV10's own forces, to 0.03 eV/Å unless a doubt says otherwise, by our optimiser, in which a learned potential only chooses the next point. Each energy is then a single point with a search for lower electronic states, magnetic ones included. The values in HSE06-D3(BJ), optB88-vdW, rev-vdW-DF2 and ωB97M-V are such single points on r²SCAN+rVV10's structures, and not those methods' own minima or saddles.", "search_for_poses": "Poses of the whole molecule were proposed by the learned potential PET-MAD-S 1.6.0 and another learned potential, from 240 starts and by brief heating. DFT relaxed 7 of the lowest. The bound state is the lowest that stayed whole, of those and of the reactions' own starts, and a lower one may exist.", "search_for_reactions": "The sorts of reaction were chosen by rule, from the molecule's groups and the face's sites. Each was searched with the potential PET-MAD (PET-MAD-S 1.6, learned from r²SCAN without spin), with D3(BJ) added, from many docked starts at a few sites of each kind and from the lowest poses, by climbing from half-made bonds and by driving them. A second search with a learned potential proposed further paths. DFT followed the likeliest paths of the likeliest sorts, going by their tops and by how firmly their products are held. A product is its own path's, and a lower one may lie at another site. A saddle has a negative curvature in DFT, and was followed down on both sides. No barrier was searched for between the gas, the bound state and a path's own start. A lower path, or another reaction altogether, may exist.", "warnings": "The optimiser's points go through the program's interface for dynamics, which can warn of a trajectory's energy whenever the search jumps to an unrelated structure. A real change of electronic state at a given structure shows against its single point, and is then listed as a doubt.", "states": "All of these are r²SCAN+rVV10's, unless a key names another method. An atom's number is its place in the cell, and a bonded neighbour is any atom within about 1.3 times the sum of the covalent radii, which at a saddle can be a mere contact. Energies count from the surface before the step, with any arriving gas far away. An imaginary wavenumber is from DFT's curvature along a direction that the optimiser's model gave, so its size is a lower limit. A slab's gap and edges are those of the whole thin slab at its k-points, surface states and underside included, so they aren't the material's own. Where a molecule has no bound empty level, its LUMO is a state of its box. The dipole is the whole cell's, and is positive where its positive end is on top. Lists of vibrations hold the other atoms still, and so can give a smaller imaginary one. Positions are those of the molecule and the atoms that hold it, with the vacuum along +z."}, "known_errors": ["This method's transition states missed our check against measurements: r²SCAN+rVV10 put 18 of 19, mostly of small molecules on silicon and metals, lower against the gas than experiments do, and was off by 0.38 eV on average (76% of their mean size, or 3.7 decades in a rate at 250 °C), and rev-vdW-DF2 by 0.30 eV (59%). A second check judged r²SCAN+rVV10's mean errors by pass marks that we fixed beforehand. Its measurements are mostly of small molecules, and its desorptions mostly of weakly bound ones, near 200 K. The 55 free-energy barriers to desorption from metals were 22% off, mostly too high, which passes, but is no better than guessing one value for all (rev-vdW-DF2 was 30% off, mostly too low, and misses). Without Au and Ag r²SCAN+rVV10's error is 32%, which would miss. The 31 on bare oxides and graphite were 18% off, which passes (rev-vdW-DF2 was 29% off, and misses). The 20 prefactors of desorption were 1.5 decades off, mostly too high, which only just passes, but is no better than guessing one value for all. The 16 free-energy barriers to a first reaction on metals were 26% off, mostly too low, which misses (rev-vdW-DF2 was 26% off, mostly too low, and misses). The 14 free-energy barriers to a layer's decomposition on metals were 51% off, mostly too high, which misses, and is no better than guessing one value for all (rev-vdW-DF2 was 50% off, and misses). The worst was four times too high, in a perfect layer that left its fragments no free site, and 3 more layers gave no value. The 10 chances that a precursor reacts at a collision were 4.2 decades off, too high in 8, which misses, and is no better than guessing one value for all (rev-vdW-DF2 was 4.0 decades off, too high in 8, and misses). About half of those references are our estimates from the dose that saturates a face, whereas the calculation is for its best site. The 12 chances that H₂ or CH₄ reacts at a collision with a metal were 1.6 decades off, too high in 12, which passes (rev-vdW-DF2 was 1.0 decades off, too high in 10, and passes). The 43 full layers' densities were 27% off, which misses. On metals the outcome was right for 42 of 43 molecules that react on heating, and 18 of 27 that leave whole, which misses. Another 5 of its slowest cases hadn't ended. No rate was checked for a precursor of Mo, Ru or Hf, on a native oxide, or for any precursor on a layer.", "In r²SCAN+rVV10, 39 bound states moved by 0.02 eV on average (1% of the binding), and by 0.2 eV at most. The tops of 34 fastest reactions moved by 0.11 eV (11% of the barrier): four were lower by 0.1 to 0.5 eV, and three were higher, the worst by 0.8 and 1.2 eV. Once a slower reaction's top fell by 0.5 eV, which made it the fastest. Both searches share their potentials and their rules for sites, so they can miss the same path.", "Outside the rates, energies are electronic ones, extrapolated to no smearing, with no zero-point, thermal or entropy terms and no spin–orbit coupling. They hold for this slab and coverage, and the slab's size wasn't varied for this case.", "The face is one ideal slab, without steps, defects or impurities other than any that its description names, and it carries one such molecule in each cell.", "These are calculated steps on ideal slabs, and no forecast of whether or where a film grows, even where the methods agree. A rule that we built on such steps called 22 of 50 published cases of selective deposition rightly (44%), where always saying “no selectivity” gets 25.", "The SiO₂ slab isn't in its lowest form. The values here count from the slab as it was prepared, unless they say otherwise."], "doubts": ["This is one patch of 1.5 nm² of one glass, whose sites differ from each other and from other patches'. It has strained small rings, and hollows about 5 Å deep."], "binding": {"value": {"quantity": "adsorption energy, which is negative where it binds. With its sign turned it's the barrier to desorption, if none lies in the way of adsorption", "eV": {"r²SCAN+rVV10": -1.42, "HSE06-D3(BJ)": -1.54, "optB88-vdW": -1.7, "rev-vdW-DF2": -1.36, "ωB97M-V": -1.47}, "agreement": "The slab's 5 methods with dispersion agree on the sign, and span 0.34 eV, or 24% of r²SCAN+rVV10's value."}, "relaxed_poses_above_the_lowest_in_r²SCAN+rVV10_eV": "0.00, 0.00, 0.02, 0.03, 0.24, 0.56, 0.61. These are the relaxations' own energies, before any search for a lower magnetic state.", "held_by": "2 hydrogen bonds between its O and the face's H", "shortest_distances_Å": {"its O to the face's H": 1.68}, "states": {"the surface alone": {"bonded_neighbours_Å": {"H93": "O92 0.96", "H101": "O100 0.96"}, "bader_charges_e": {"H93": 0.61, "H101": 0.62}, "gap_eV": {"r²SCAN+rVV10": 6.22, "HSE06-D3(BJ)": 7.34}, "band_edges_from_the_vacuum_eV": {"r²SCAN+rVV10": {"highest_filled": -8.15, "lowest_empty": -1.93}, "HSE06-D3(BJ)": {"highest_filled": -9.09, "lowest_empty": -1.75}}, "dipole_e_Å": -0.49}, "the free molecule": {"bonded_neighbours_Å": {"Si102": "O124 1.63, O119 1.63, O114 1.64, C105 1.85", "O114": "C113 1.42, Si102 1.64", "O119": "C118 1.42, Si102 1.63"}, "bader_charges_e": {"Si102": 3.23, "O114": -1.42, "O119": -1.41}, "homo_lumo_gap_eV": {"r²SCAN+rVV10": 6.5, "HSE06-D3(BJ)": 6.95}}, "the bound molecule": {"bonded_neighbours_Å": {"H93": "O92 0.98", "H101": "O100 0.98", "Si102": "O124 1.63, O114 1.65, O119 1.66, C105 1.84", "O114": "C113 1.44, Si102 1.65", "O119": "C118 1.43, Si102 1.66"}, "bader_charges_e": {"H93": 0.66, "H101": 0.66, "Si102": 3.22, "O114": -1.4, "O119": -1.41, "sum over the atoms from the gas": 0.07}, "gap_eV": {"r²SCAN+rVV10": 5.45, "HSE06-D3(BJ)": 6.45}, "dipole_e_Å": -0.26}}, "vibrations": {"method": "r²SCAN+rVV10, harmonic, with imaginary wavenumbers written as negative", "moving_atoms": "C6H18O3Si", "zero_point_energy_less_the_reactants_eV": 0.09, "wavenumbers_per_cm": [3244, 3226, 3123, 3123, 3111, 3106, 3101, 3099, 3094, 3081, 3079, 3031, 3025, 3024, 3016, 3007, 3004, 2994, 1509, 1504, 1503, 1500, 1500, 1495, 1489, 1487, 1483, 1479, 1478, 1473, 1431, 1397, 1355, 1324, 1231, 1229, 1213, 1207, 1202, 1182, 1181, 1179, 1112, 1084, 1070, 1062, 1045, 1027, 1005, 967, 912, 842, 823, 800, 779, 761, 705, 668, 645, 463, 418, 334, 306, 281, 278, 262, 220, 201, 185, 169, 147, 131, 110, 100, 96, 85, 82, 80, 74, 67, 61, 48, 41, 30]}, "positions_Å": "O92 11.06 0.91 15.90; H93 12.04 0.98 15.98; O100 11.15 5.26 15.80; H101 11.92 4.70 16.06; Si102 14.26 2.66 16.73; C103 16.71 5.21 14.45; C104 15.74 4.76 15.53; C105 15.30 3.30 15.36; H106 16.97 6.26 14.56; H107 17.63 4.62 14.49; H108 16.28 5.06 13.45; H109 16.20 4.89 16.51; H110 14.86 5.40 15.53; H111 14.77 3.17 14.41; H112 16.18 2.65 15.28; C113 12.07 3.36 18.07; O114 12.93 3.61 16.94; H115 11.41 2.52 17.86; H116 11.48 4.26 18.24; H117 12.67 3.15 18.96; C118 14.17 -0.04 17.01; O119 13.66 1.15 16.38; H120 13.52 -0.87 16.72; H121 15.19 -0.25 16.68; H122 14.15 0.07 18.10; C123 16.41 2.31 18.36; O124 15.03 2.61 18.15; H125 17.02 2.54 17.48; H126 16.77 2.92 19.20; H127 16.54 1.26 18.61"}, "reactions": [{"sort": "exchange of its OMe with the face's O–H", "equation": "O–H* + Si(nPr)(OMe)₃ → O–Si(nPr)(OMe)₂* + MeOH", "reacting_bonds": {"where_the_path's_search_began": "at an OH bonded to one Si, with that group's own hydrogen", "bonds_to_form": ["H93–O119", "Si102–O92"], "bonds_to_break": ["O92–H93", "Si102–O119"]}, "outcome": "One saddle was found on the path.", "clusters": "A value “on a cluster” is the slab's in ωB97M-V, plus the named method's less ωB97M-V's on C6H20O4Si2, which is cut from each structure around the reacting atoms, with H on its 3 cut bonds. A gas is its own cluster. Those runs are the DFT code's, all-electron and scalar-relativistic, with the functionals in x2c-TZVPPall with added diffuse functions, and with no counterpoise correction. CCSD(T) is on restricted Hartree–Fock orbitals, with a frozen core and frozen natural orbitals, in x2c-TZVPPall, and MP2 adds the step to x2c-QZVPPall with diffuse functions, without extrapolating. Whatever the cluster leaves out, such as most of a molecule's binding by dispersion, stays the hybrid's. As a test of the cut, the change from r²SCAN+rVV10 to ωB97M-V in the barrier differs by 0.02 eV between cluster and slab, or 2% of that value.", "values": [{"quantity": "barrier, from the bound molecule to the highest saddle", "eV": {"r²SCAN+rVV10": 1.37, "HSE06-D3(BJ)": 1.47, "optB88-vdW": 1.45, "rev-vdW-DF2": 1.32, "ωB97M-V": 1.46}, "agreement": "The slab's 5 methods with dispersion span 0.15 eV, or 11% of r²SCAN+rVV10's value."}, {"quantity": "energy of the highest saddle, from the reactants apart", "eV": {"r²SCAN+rVV10": -0.06, "CCSD(T) on a cluster": 0.04, "HSE06-D3(BJ)": -0.07, "optB88-vdW": -0.26, "rev-vdW-DF2": -0.04, "ωB97M-V": -0.01}, "agreement": "The slab's 5 methods with dispersion agree on the sign, and span 0.25 eV, about a value near zero. CCSD(T) on a cluster has the opposite sign to r²SCAN+rVV10."}, {"quantity": "reaction energy with all the products on the surface, from the reactants apart", "eV": {"r²SCAN+rVV10": -1.3, "CCSD(T) on a cluster": -1.32, "HSE06-D3(BJ)": -1.33, "optB88-vdW": -1.44, "rev-vdW-DF2": -1.17, "ωB97M-V": -1.31}, "agreement": "The slab's 5 methods with dispersion agree on the sign, and span 0.27 eV, or 21% of r²SCAN+rVV10's value."}, {"quantity": "reaction energy with the by-product in the gas, from the reactants apart", "eV": {"r²SCAN+rVV10": -0.9, "CCSD(T) on a cluster": -0.93, "HSE06-D3(BJ)": -1.0, "optB88-vdW": -1.02, "rev-vdW-DF2": -0.85, "ωB97M-V": -0.91}, "agreement": "The slab's 5 methods with dispersion agree on the sign, and span 0.17 eV, or 19% of r²SCAN+rVV10's value."}, {"quantity": "desorption energy of the by-product, which includes the surface's relaxation afterwards, with no barrier searched for", "eV": {"r²SCAN+rVV10": 0.4, "CCSD(T) on a cluster": 0.39, "HSE06-D3(BJ)": 0.33, "optB88-vdW": 0.43, "rev-vdW-DF2": 0.32, "ωB97M-V": 0.39}, "agreement": "The slab's 5 methods with dispersion agree on the sign, and span 0.11 eV, or 27% of r²SCAN+rVV10's value."}], "states": [{"state": "the path's start", "is": "a minimum", "energy_eV": -1.17, "lengths_Å": {"H93–O119": 1.74, "Si102–O92": 3.53, "O92–H93": 0.98, "Si102–O119": 1.64}, "bonded_neighbours_Å": {"O92": "H93 0.98, Si71 1.60", "H93": "O92 0.98", "Si102": "O114 1.63, O119 1.64, O124 1.65, C105 1.84", "O119": "C118 1.44, Si102 1.64"}, "bader_charges_e": {"O92": -1.5, "H93": 0.66, "Si102": 3.22, "O119": -1.42, "sum over the atoms from the gas": 0.08}, "gap_eV": {"r²SCAN+rVV10": 5.73, "HSE06-D3(BJ)": 6.71}, "dipole_e_Å": -0.17}, {"state": "the saddle", "is": "a saddle", "energy_eV": -0.06, "lengths_Å": {"H93–O119": 1.08, "Si102–O92": 2.09, "O92–H93": 1.36, "Si102–O119": 1.78}, "angles_deg": {"O92–H93–O119": 129, "Si102–O119–H93": 91, "H93–O92–Si102": 71, "O119–Si102–O92": 69}, "imaginary_wavenumber_per_cm": 345, "bonded_neighbours_Å": {"O92": "Si71 1.59, Si102 2.09", "H93": "O119 1.08", "Si102": "O124 1.67, O114 1.67, O119 1.78, O92 2.09, C105 1.85", "O119": "H93 1.08, C118 1.45, Si102 1.78"}, "bader_charges_e": {"O92": -1.59, "H93": 0.66, "Si102": 3.2, "O119": -1.34}, "gap_eV": {"r²SCAN+rVV10": 5.11, "HSE06-D3(BJ)": 6.11}, "dipole_e_Å": -0.25}, {"state": "the path's end", "is": "a minimum", "energy_eV": -1.3, "lengths_Å": {"H93–O119": 0.97, "Si102–O92": 1.63, "O92–H93": 2.94, "Si102–O119": 3.67}, "bonded_neighbours_Å": {"O92": "Si71 1.61, Si102 1.63", "H93": "O119 0.97", "Si102": "O92 1.63, O114 1.64, O124 1.65, C105 1.84", "O119": "H93 0.97, C118 1.42"}, "bader_charges_e": {"O92": -1.68, "H93": 0.59, "Si102": 3.23, "O119": -1.15}, "gap_eV": {"r²SCAN+rVV10": 4.86, "HSE06-D3(BJ)": 6.01}, "dipole_e_Å": -0.04}, {"state": "the surface after the step", "is": "a minimum", "lengths_Å": {"Si102–O92": 1.63}, "bonded_neighbours_Å": {"O92": "Si71 1.60, Si102 1.63", "Si102": "O114 1.63, O92 1.63, O124 1.66, C105 1.84"}, "bader_charges_e": {"O92": -1.68, "Si102": 3.23}, "gap_eV": {"r²SCAN+rVV10": 5.61, "HSE06-D3(BJ)": 6.61}, "band_edges_from_the_vacuum_eV": {"r²SCAN+rVV10": {"highest_filled": -7.24, "lowest_empty": -1.63}, "HSE06-D3(BJ)": {"highest_filled": -8.02, "lowest_empty": -1.41}}, "dipole_e_Å": -0.28}, {"state": "the leaving gas", "is": "a molecule of CH₄O", "lengths_Å": {"H93–O119": 0.96}, "bonded_neighbours_Å": {"H93": "O119 0.96", "O119": "H93 0.96, C118 1.42"}, "bader_charges_e": {"H93": 0.56, "O119": -1.11}, "homo_lumo_gap_eV": {"r²SCAN+rVV10": 6.42, "HSE06-D3(BJ)": 7.07}}], "vibrations_at_its_top": {"method": "r²SCAN+rVV10, harmonic, with imaginary wavenumbers written as negative", "moving_atoms": "C6H18O4Si", "zero_point_energy_less_the_reactants_eV": 0.03, "wavenumbers_per_cm": [3180, 3141, 3139, 3101, 3100, 3092, 3086, 3077, 3064, 3047, 3040, 3038, 3013, 3011, 3007, 2998, 2976, 2299, 1507, 1504, 1502, 1496, 1494, 1492, 1490, 1485, 1484, 1480, 1471, 1457, 1444, 1400, 1357, 1331, 1240, 1227, 1207, 1205, 1200, 1180, 1178, 1174, 1124, 1105, 1093, 1067, 1045, 1043, 1038, 1019, 906, 899, 859, 819, 769, 749, 723, 690, 659, 565, 477, 423, 377, 327, 303, 295, 271, 268, 243, 212, 198, 194, 183, 151, 146, 129, 113, 107, 93, 82, 81, 55, 51, 42, 32, 24, -360]}, "positions_Å": {"the saddle": "Si71 10.35 0.73 14.51; O92 11.33 0.86 15.75; H93 12.39 0.20 16.29; Si102 12.26 2.09 17.15; C103 8.69 1.58 19.33; C104 10.04 1.26 18.70; C105 10.58 2.42 17.86; H106 8.31 0.74 19.91; H107 8.78 2.44 20.01; H108 7.96 1.84 18.56; H109 10.76 1.00 19.48; H110 9.94 0.37 18.06; H111 9.87 2.64 17.05; H112 10.64 3.32 18.48; C113 13.33 3.81 18.94; O114 13.32 2.52 18.37; H115 13.10 4.59 18.20; H116 14.32 4.01 19.35; H117 12.60 3.89 19.75; C118 14.43 0.17 17.18; O119 13.02 0.48 17.11; H120 14.52 -0.91 17.23; H121 14.94 0.55 16.29; H122 14.82 0.63 18.07; C123 14.07 3.49 15.68; O124 12.71 3.13 15.93; H125 14.70 3.29 16.55; H126 14.45 2.94 14.81; H127 14.12 4.56 15.46", "the surface after the step": "Si71 10.32 0.70 14.47; O92 11.27 0.84 15.75; Si102 11.76 1.83 16.95; C103 8.37 1.91 19.44; C104 9.50 1.36 18.57; C105 10.35 2.47 17.95; H106 7.78 1.10 19.87; H107 8.77 2.51 20.25; H108 7.71 2.53 18.84; H109 10.14 0.69 19.17; H110 9.08 0.74 17.78; H111 9.71 3.10 17.32; H112 10.74 3.13 18.73; C113 13.47 1.39 18.96; O114 12.82 0.92 17.78; H115 13.93 2.37 18.80; H116 14.25 0.67 19.22; H117 12.77 1.46 19.79; C123 13.82 2.99 15.65; O124 12.55 3.14 16.31; H125 14.53 2.48 16.31; H126 13.70 2.42 14.73; H127 14.19 3.99 15.41"}}], "rates": {"about": "Rates are by transition-state theory, from each named method's energies on r²SCAN+rVV10's structures, with a value for each temperature. The spread is the range of the methods' logarithms. rev-vdW-DF2 and optB88-vdW are close kin, so their agreement shows little. Gases are ideal, with their translation, rigid rotation, symmetry number and spin. Calculated vibrations are r²SCAN+rVV10's harmonic ones, of the whole molecule and of the surface's light atoms that it engages. A small imaginary one counts as real, and any under 50 cm⁻¹ is raised to that. Every site is taken to cover 0.2 nm², to match the calculated one, to ignore its neighbours and to trap each molecule that strikes it while it's empty. Desorption follows from that by detailed balance. “At once” marks a constant over kT/h, about 10¹³ s⁻¹, where this theory fails and no spread is given. A reaction's rate is how fast an unreacted site is converted for good, if that were its only reaction. A product can fall back until its by-product leaves, or until a further step uses it up, which is assumed to take a second. Only the time that a site spends unreacted is counted, so a rate can exceed that step's. The rate includes the wait for a molecule, so it can't exceed the collisions, and methods that all reach that limit may still differ on the barrier. Tunnelling, other conformers and a weakly bound molecule's free gliding are left out, so the spread isn't the whole error. These are single steps on an ideal face, and not rates of growth.", "celsius": [150, 250, 350, 450], "gas_pressure_Pa": 10, "log10_collisions_with_a_site_per_second": [4.3, 4.3, 4.2, 4.2], "the_whole_molecule": {"vibrations": "calculated", "entropy_of_adsorption_J_per_mol_K_at_250_C_and_1_bar": -239, "desorption": {"log10_prefactor_per_second_at_250_C": 20.5, "arrhenius_activation_energy_eV_at_250_C": {"r²SCAN+rVV10": 1.31, "rev-vdW-DF2": 1.25, "optB88-vdW": 1.59, "HSE06-D3(BJ)": 1.44, "ωB97M-V": 1.36}, "log10_rate_constant_per_second": {"r²SCAN+rVV10": [4.8, 7.8, 9.9, 11.3], "rev-vdW-DF2": [5.6, 8.5, 10.4, 11.8], "optB88-vdW": [1.5, 5.2, 7.6, 9.4], "HSE06-D3(BJ)": [3.4, 6.7, 8.9, 10.5], "ωB97M-V": [4.3, 7.4, 9.5, 11.0], "spread": [4.1, 3.3, 2.8, 2.4]}}, "log10_share_of_sites_taken_if_it_did_not_react": {"r²SCAN+rVV10": [-0.6, -3.6, -5.6, -7.1], "rev-vdW-DF2": [-1.3, -4.2, -6.2, -7.6], "optB88-vdW": [0.0, -0.9, -3.4, -5.2], "HSE06-D3(BJ)": [0.0, -2.4, -4.7, -6.3], "ωB97M-V": [-0.3, -3.2, -5.3, -6.8], "spread": [1.3, 3.3, 2.8, 2.4]}}, "reactions": [{"equation": "O–H* + Si(nPr)(OMe)₃ → O–Si(nPr)(OMe)₂* + MeOH", "vibrations": "calculated", "over_its_transition_state_from_the_bound_molecule": {"log10_prefactor_per_second_at_250_C": 12.0, "arrhenius_activation_energy_eV_at_250_C": {"r²SCAN+rVV10": 1.3, "rev-vdW-DF2": 1.25, "optB88-vdW": 1.38, "HSE06-D3(BJ)": 1.41, "ωB97M-V": 1.39}, "log10_rate_constant_per_second": {"r²SCAN+rVV10": [-3.5, -0.6, 1.4, 2.9], "rev-vdW-DF2": [-2.9, -0.1, 1.8, 3.2], "optB88-vdW": [-4.5, -1.3, 0.8, 2.3], "HSE06-D3(BJ)": [-4.8, -1.6, 0.6, 2.1], "ωB97M-V": [-4.6, -1.5, 0.7, 2.2], "spread": [1.9, 1.5, 1.2, 1.1]}}, "log10_reverse_rate_constant_per_second": {"r²SCAN+rVV10": [-2.2, 0.4, 2.2, 3.5], "rev-vdW-DF2": [-1.0, 1.4, 3.1, 4.2], "optB88-vdW": [-1.6, 0.9, 2.6, 3.8], "HSE06-D3(BJ)": [-2.5, 0.2, 2.0, 3.3], "ωB97M-V": [-3.0, -0.2, 1.7, 3.1], "spread": [2.0, 1.6, 1.4, 1.1]}, "desorption_of_its_by_product": "at once", "log10_chance_that_a_colliding_molecule_reacts_before_it_leaves": {"r²SCAN+rVV10": [-8.4, -8.4, -8.4, -8.4], "rev-vdW-DF2": [-8.5, -8.6, -8.5, -8.5], "optB88-vdW": [-6.0, -6.5, -6.8, -7.0], "HSE06-D3(BJ)": [-8.2, -8.3, -8.3, -8.3], "ωB97M-V": [-9.0, -8.9, -8.8, -8.8], "spread": [3.0, 2.4, 2.0, 1.8]}, "log10_rate_per_site_per_second": {"r²SCAN+rVV10": [-4.2, -4.2, -4.2, -4.2], "rev-vdW-DF2": [-4.3, -4.3, -4.3, -4.3], "optB88-vdW": [-4.5, -2.3, -2.6, -2.8], "HSE06-D3(BJ)": [-4.9, -4.0, -4.1, -4.1], "ωB97M-V": [-5.0, -4.6, -4.6, -4.6], "spread": [0.8, 2.3, 2.0, 1.8]}}]}, "run_times": ["placing of the adsorbate's starts, by geometry alone: 3 s on 4 vCPUs (AMD EPYC).", "relaxations with a learned potential, and not DFT, 2 runs (127 atoms): 2 to 50 s each on one shared H100.", "anneals by molecular dynamics, and relaxations with a learned potential, and not DFT, 2 runs (121 to 127 atoms): 47 to 50 s each on one shared H100.", "search for poses with the learned potential PET-MAD-S 1.6.0 and D3 (127 atoms): 1,965 s on 16 vCPUs (AMD EPYC).", "r²SCAN+rVV10 relaxation, with the learned potential PET-MAD choosing the steps, 12 runs (101 to 127 atoms): 36 to 86 s each on 16 vCPUs (AMD EPYC).", "r²SCAN+rVV10 single point, with a search for lower electronic states, 9 runs (101 to 127 atoms): 42 to 65 s each on 16 vCPUs (AMD EPYC).", "r²SCAN+rVV10 relaxation of a molecule in the DFT code, with the learned potential PET-MAD choosing the steps, 2 runs (6 to 26 atoms): 17 to 47 s each on 8 vCPUs (AMD EPYC).", "r²SCAN+rVV10 single point of a molecule in the DFT code, with a search for lower electronic states, 2 runs (6 to 26 atoms): 14 to 46 s each on 8 vCPUs (AMD EPYC).", "search for the step's paths with the learned potential PET-MAD and D3(BJ) (127 atoms): 2,385 s on 16 vCPUs (AMD EPYC).", "first guesses at the step's saddles with the learned potential PET-MAD and D3(BJ) (127 atoms): 494 s on 16 vCPUs (AMD EPYC).", "searches for saddles and their ends with a learned potential, and not DFT, 3 runs (127 atoms): 49 to 208 s each on one shared H100.", "turning groups about their bonds, with no energies: 3 s on 4 vCPUs (Intel Xeon).", "checks of the proposed structures with the learned potential PET-MAD and D3(BJ) (127 atoms): 298 s on 8 vCPUs (AMD EPYC).", "r²SCAN+rVV10 search for saddles and their ends in the DFT code, with the learned potential PET-MAD choosing the steps (127 atoms): 2,000 s on 16 vCPUs (Intel Xeon).", "rev-vdW-DF2 single point of a molecule in the DFT code, with a search for lower electronic states, 2 runs (6 to 26 atoms): 15 to 29 s each on 8 vCPUs (AMD EPYC).", "optB88-vdW single point of a molecule in the DFT code, with a search for lower electronic states, 2 runs (6 to 26 atoms): 14 to 28 s each on 8 vCPUs (AMD EPYC).", "HSE06-D3(BJ) single point of a molecule in the DFT code, with a search for lower electronic states (26 atoms): 13 s on one H200.", "ωB97M-V single point of a molecule in the DFT code, with a search for lower electronic states (26 atoms): 20 s on one H200.", "HSE06-D3(BJ) single point of a molecule in the DFT code, with a search for lower electronic states (6 atoms): 16 s on 8 vCPUs (AMD EPYC).", "ωB97M-V single point of a molecule in the DFT code, with a search for lower electronic states (6 atoms): 52 s on 8 vCPUs (Intel Xeon).", "rev-vdW-DF2 single point, with a search for lower electronic states, 2 runs (101 to 127 atoms): 30 to 39 s each on 16 vCPUs (AMD EPYC).", "optB88-vdW single point, with a search for lower electronic states, 2 runs (101 to 127 atoms): 29 to 38 s each on 16 vCPUs (AMD EPYC).", "HSE06-D3(BJ) single point, with a search for lower electronic states, 2 runs (101 to 127 atoms): 13 to 15 s each on one H200.", "ωB97M-V single point, with a search for lower electronic states, 2 runs (101 to 127 atoms): 31 s each on one H200.", "rev-vdW-DF2 single points on 4 structures in the DFT code, with a search for lower electronic states (127 atoms): 151 s on 16 vCPUs (AMD EPYC).", "optB88-vdW single points on 4 structures in the DFT code, with a search for lower electronic states (127 atoms): 198 s on 16 vCPUs (AMD EPYC).", "HSE06-D3(BJ) single points on 4 structures in the DFT code, with a search for lower electronic states (127 atoms): 63 s on one H200.", "ωB97M-V single points on 4 structures in the DFT code, with a search for lower electronic states (127 atoms): 126 s on one H200.", "r²SCAN+rVV10 force constants by finite differences in the DFT code, 12 runs (101 to 127 atoms): 98 to 1,318 s each on 16 vCPUs (AMD EPYC, Intel Xeon).", "r²SCAN+rVV10 force constants by finite differences in the DFT code, 2 runs (6 to 26 atoms): 111 to 1,872 s each on 8 vCPUs (AMD EPYC).", "single points of a molecule or a capped cluster in HSE06-D3(BJ), ωB97M-V, r²SCAN+rVV10, in a triple-zeta basis, in the DFT code, 7 runs (6 to 32 atoms): 4 to 34 s each on 8 vCPUs (AMD EPYC).", "CCSD(T) of a molecule or a capped cluster in a triple-zeta basis, with MP2 in a quadruple-zeta one, in the DFT code, 2 runs (6 atoms): 5 to 7 s each on 8 vCPUs (AMD EPYC).", "CCSD(T) of a molecule or a capped cluster in a triple-zeta basis, with MP2 in a quadruple-zeta one, in the DFT code, 5 runs (26 to 32 atoms): 54 to 358 s each on 32 vCPUs (AMD EPYC, Intel Xeon)."]}